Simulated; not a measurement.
{"formula": "Mg3HgO4", "space_group": "Cmmm", "property": "quasiparticle band gap", "method": {"name": "G₀W₀ from r²SCAN, without phonons or spin–orbit coupling, but for the values that name the coupling", "program": "dft", "known_error": "In our tests on 25 oxides such as SnO₂, CaO and LaAlO₃, G₀W₀ from r²SCAN missed 12 measured band gaps by 0.4 eV on average, either way, and lay 0.3 above 13 edges of absorption."}, "notes": ["For the gap with spin–orbit coupling, each band edge is moved as the coupling moves it in r²SCAN.", "Excitons absorb light below this gap: by some tens of meV in a covalent semiconductor, by up to several tenths of an eV in an oxide, and by 1 to 4 eV where molecular ions or separate groups, such as NO₂⁻ or VO₄³⁻, hold them.", "The DFT code gives the quasiparticle levels, and our own scripts extrapolate them in plane waves and k-points and interpolate them onto a denser mesh of k-points.", "Coordinates of k are in the reciprocal axes of the conventional cell."], "caution": "Some of these results are doubtful; see the notes after them.", "structure": {"cell": {"a": 6.297, "b": 8.805, "c": 3.1}, "sites": [["Mg", "2a", 0, 0, 0], ["Mg", "4f", 0.25, 0.25, 0.5], ["Hg", "2b", 0.5, 0, 0], ["O", "4h", 0.2184, 0, 0.5], ["O", "4i", 0, 0.2371, 0]], "relaxed_in": "r²SCAN", "starting_structure": "a guess, made by putting other elements into a known structure and scaling its cell"}, "values": {"band_gap_eV": 2.67, "gap_type": "indirect", "valence_top_at": "zone-boundary point k = (0, 0, 0.5)", "conduction_bottom_at": "Γ", "least_direct_gap_eV": 3.2, "least_direct_gap_at": "Γ", "numerical_error_eV": 0.08, "quasiparticle_weight_at_valence_top": 0.76, "quasiparticle_weight_at_conduction_bottom": 0.82, "gap_between_the_same_states_in_r²SCAN_eV": 1.26, "gap_between_the_same_states_with_bare_exchange_eV": 9.3, "band_gap_with_spin_orbit_eV": 2.61, "least_direct_gap_with_spin_orbit_eV": 3.15}, "ground_state": {"method": "r²SCAN", "program": "dft", "energy_above_hull_meV_per_atom": 171, "band_gap_eV": 1.26, "band_gap_with_spin_orbit_eV": 1.21, "magnetic_order": "none"}, "notes_on_the_results": {"notes": ["On 225 k-points, with the screening and the empty bands cut off at 100 eV, G₀W₀'s gap is an unconverged 2.29 eV. Extrapolating the mesh, from 128 and 225 points, changes that by −0.03 eV. Extrapolating the basis, by runs with harder PAW files and cutoffs of up to 260 eV on a coarser mesh, and by a remainder that is fitted to higher cutoffs in small cells, changes it by +0.41 eV. The numerical error is about ±0.08 eV, mostly from the basis.", "G₀W₀ more than doubles r²SCAN's gap, so it depends more than usual on that start. In our tests on 14 such crystals, a start from HSE06 gave 0.1 to 1.3 eV more, with a median of 0.45."]}, "run_times": {"this_property": ["G₀W₀@r²SCAN quasiparticle energies with their ground state, 5 runs (8 atoms): from 5 s (16 k-points, 232 bands, 100 eV screening cutoff) to 23 s (16 k-points, 855 bands, 260 eV screening cutoff) on 4 vCPUs (AMD EPYC), summing to 71 s.", "G₀W₀@r²SCAN quasiparticle energies with their ground state (8 atoms, 225 k-points, 232 bands, 100 eV screening cutoff): 52 s on 16 vCPUs (Intel Xeon).", "r²SCAN single point with band energies (8 atoms, 120 k-points, bands at 67 k-points): 7 s on 4 vCPUs (Intel Xeon).", "r²SCAN+SOC single point with band energies (8 atoms, 120 k-points, with a search for the band edges over many further k-points): 7 s on 16 vCPUs (AMD EPYC).", "Together these used 21 vCPU-minutes."]}}